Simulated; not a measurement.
{"formula": "Na2Pb3ZrTe6", "space_group": "C2/m", "property": "orbital make-up of the electronic states", "method": {"name": "r²SCAN+rVV10, with Löwdin's projections of the states", "program": "our DFT code", "known_error": "In our tests on 61 crystals, our DFT code and VASP agreed within 0.05 eV on a centre and 1 point on a share nine times in ten, but another choice of orbitals often changes a share by 10 to 60% of itself, and typically moves a centre by 0.1 eV, or by 0.3 for an early metal's d and 0.7 for a metal's p."}, "notes": ["Our DFT code projects the states on free atoms' orbitals, made orthogonal by Löwdin's method, and our own script averages over energy, so counts and shares are approximate.", "A shell's centre is the mean energy of the middle 80% of its filled states, over all its element's atoms, and its marks are the means around their 10% and 90% points. Its count includes its share of the bonds, so a formally empty shell has one too.", "Energies are from the valence-band top, and states are counted down to −17 eV. A shell may have gaps between its marks, so its centre is a mean and needn't be a level. Weight in a distant band can pull a mark far out, and the centre too.", "The shares of the highest filled and the lowest empty state are means over any states that are degenerate with them. Those within 0.3 eV can differ, since a flatter band nearby can outweigh that state.", "The rest of the states lies in shells that aren't named, such as most elements' outer s, or in no orbital, as between the atoms. Most metals' empty p shells aren't projected on, so their neighbours' counts and shares take in part of that weight.", "These states are calculated without spin–orbit coupling, which would split Pb 6p and Te 5p, and could mix or swap the make-up of the band edges.", "The remaining notes are on the crystal's structure and ground state.", "The ground state's two gaps alone don't show whether spin–orbit coupling has inverted the bands.", "Without spin–orbit coupling, the gap in r²SCAN+rVV10 of a compound of Pb, Bi or Po can be far wider than the real one, as it is in PbTe and Bi₂Te₃.", "With spin–orbit coupling a gap in r²SCAN+rVV10 is usually too narrow, unless the bands are inverted, so it needn't be nearer the real one than the gap without."], "values": {"filled_shells": {"Pb 6s": {"electrons_per_atom": 1.9, "centre_eV": -7.87, "lower_mark_eV": -10.5, "upper_mark_eV": -2.4}, "Pb 6p": {"electrons_per_atom": 1.7, "centre_eV": null, "lower_mark_eV": null, "upper_mark_eV": -1.6}, "Zr 4d": {"electrons_per_atom": 2.7, "centre_eV": -2.72, "lower_mark_eV": null, "upper_mark_eV": -1.3}, "Te 5s": {"electrons_per_atom": 1.8, "centre_eV": -10.97, "lower_mark_eV": -11.7, "upper_mark_eV": -8.6}, "Te 5p": {"electrons_per_atom": 4.6, "centre_eV": -2.35, "lower_mark_eV": -4.3, "upper_mark_eV": -1.0}}, "shares_within_0.3_eV_of_the_valence_band_top_percent": {"Te 5p": 77, "Pb 6s": 15, "Zr 4d": 3, "Pb 6p": 3, "the rest": 2}, "shares_within_0.3_eV_of_the_conduction_band_bottom_percent": {"Zr 4d": 75, "Pb 6p": 9, "Te 5p": 8, "Te 5s": 1, "the rest": 6}, "shares_of_the_highest_filled_state_percent": {"Te 5p": 81, "Pb 6s": 17, "the rest": 2}, "shares_of_the_lowest_empty_state_percent": {"Zr 4d": 82, "Pb 6p": 8, "Te 5p": 4, "Te 5s": 1, "the rest": 6}}, "structure": {"cell": {"a": 7.799, "b": 13.429, "c": 7.739, "beta": 109.26}, "sites": [["Na", "4g", 0, 0.1674, 0], ["Pb", "2c", 0, 0, 0.5], ["Pb", "4h", 0, 0.3356, 0.5], ["Zr", "2b", 0, 0.5, 0], ["Te", "4i", 0.2679, 0, 0.2389], ["Te", "8j", 0.2323, 0.3457, 0.2292]], "relaxed_in": "r²SCAN+rVV10", "starting_structure": "a calculated one from the Alexandria database"}, "ground_state": {"method": "r²SCAN+rVV10", "program": "our DFT code", "energy_above_hull_meV_per_atom": 25, "magnetic_order": "none"}, "notes_on_the_results": {"notes": ["Part of Pb 6p lies far down, among the s bands, which pull its lower mark down to −10.7 eV, and can pull its centre too, which comes out at −3.82 eV, so neither is given as a value.", "Part of Zr 4d lies far down, among the s bands, which pull its lower mark down to −7.2 eV, so that isn't given as a value."]}, "run_times": {"this_property": ["Our DFT code, r²SCAN+rVV10 single point with density of states (12 atoms, 100 k-points, 648-point k-mesh for the density of states): 72 s on 16 vCPUs (Intel Xeon)."]}}